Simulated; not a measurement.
{"formula": "CoNi5", "space_group": "Cmmm", "property": "magnetocrystalline anisotropy and orbital moments", "method": {"name": "r²SCAN with spin–orbit coupling, in the projected form, by second variation, summed by tetrahedra", "program": "dft", "known_error": "On 20 ferromagnetic metals in our tests, given their measured structures and orders, it had the measured easy direction for 16 and the anisotropy constant within a factor of two for 10, but another order can reverse its sign. r²SCAN has no unique form for spins that can tilt. On 60 random magnets with small cells, in the DFT code but with smearing, older PAW data and coarser k-meshes, the spin–orbit part in its multicollinear form, which we trust less, differed from the projected form's by a median of 21%, and had the other sign for 6. In the projected form, second variation came within 10% of self-consistent runs for 56 of the 58 of those that had both."}, "notes": ["The anisotropy field is 2K/M, the magnetic hardness is √(K/μ₀M²), and the bound on the energy product is for a coercivity as large as that field.", "The anisotropy is for 0 K, and includes the dipolar energy. We haven't tested the orbital moments against measurements.", "An element's sites are numbered as they come in the structure.", "The remaining notes are on the crystal's structure and ground state.", "r²SCAN puts the magnetic metals Cr, Fe and Co too low in energy beside many of their compounds, so one that has been made can seem unstable, most of all where that element is among its competing phases.", "r²SCAN can give a metal moments that are too large, or that the real one lacks, and can choose the wrong order."], "values": {"anisotropy_constant_MJ_per_m3": 0.23, "anisotropy_energy_meV_per_magnetic_atom": 0.015, "easy_axis": "a", "hard_axis": "c", "direction_is_clear_of_the_k_point_error": true, "anisotropy_field_T": 0.54, "magnetic_hardness_parameter": 0.51, "bound_on_the_energy_product_kJ_per_m3": 219, "spin_magnetisation_T": 1.05, "orbital_moments_μB": {"spins along a": {"Co": 0.091, "Ni1": 0.052, "Ni2": 0.055, "Ni3": 0.045}, "spins along b": {"Co": 0.092, "Ni1": 0.045, "Ni2": 0.054, "Ni3": 0.049}}}, "structure": {"cell": {"a": 3.487, "b": 10.456, "c": 3.474}, "sites": [["Co", "2a", 0, 0, 0], ["Ni", "2c", 0.5, 0, 0.5], ["Ni", "4i", 0, 0.3353, 0], ["Ni", "4j", 0, 0.1668, 0.5]], "relaxed_in": "r²SCAN", "starting_structure": "a calculated one from the Alexandria database"}, "ground_state": {"method": "r²SCAN", "program": "dft", "energy_above_hull_meV_per_atom": 11, "magnetic_order": "ferromagnetic"}, "notes_on_the_results": {"notes": ["Spin–orbit coupling is added to the collinear state by second variation. In r²SCAN the spin moments within atomic spheres are Co 2.01, Ni1 0.86, Ni2 0.81, Ni3 0.84 μB. The magnetic atoms are taken to be those of Co, Ni1, Ni2 and Ni3.", "The easiest direction is a. Spins along b cost 0.0149 meV per magnetic atom more, and along c, the hardest, 0.0395. The barrier between the first two is K = 0.227 MJ/m³, to within about 0.055 from the k-points and how they are summed.", "In meV per magnetic atom, the energy along b less that along a is made of +0.0145 from spin–orbit coupling in second variation with smearing, −0.0004 from removing the smearing and +0.0008 from the dipolar fields between the atoms (without a sample's shape). Half the change in each element's spin–orbit energy is Co −0.0035, Ni +0.0179. That splits what two elements cause together equally between them, and would add up to the first part if second order were exact.", "Orbital moments are means over a site's atoms, projected on orthogonalised (Löwdin) atomic orbitals, in second variation, and positive where parallel to the atom's spin.", "The dipolar part is summed over the spin density of the run without spin–orbit coupling. It leaves out each atom's field on itself, taking an atom to be all the points that lie nearest to it.", "In its projected form, r²SCAN sees the spin density only along the direction that is being tested, so a tilt of the spins away from that direction has no exchange field.", "The finest k-mesh has 5,184 points. The directions' energies are summed on it by tetrahedra, which have no smearing but converge more slowly with the k-mesh. The density, the spin and orbital moments and the elements' shares have a Gaussian smearing of 0.1 eV. The PAW data and the cutoff, of 561 eV, are the defaults of the DFT code."]}, "run_times": {"this_property": ["r²SCAN single point (6 atoms, 648 k-points, spin-polarised): 34 s on 4 vCPUs (Intel Xeon).", "NumPy and SciPy, dipolar sum over the spin density: 2 s on 4 vCPUs (Intel Xeon).", "r²SCAN single point with force-theorem magnetic anisotropy, continued from the converged state (6 atoms, 648 k-points, 5,184-point k-mesh for the non-self-consistent bands, spin-polarised): 2.6 min on 4 vCPUs (Intel Xeon).", "Together these used 13 vCPU-minutes."]}}